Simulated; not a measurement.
{"reaction": "WF4 + SiH4 → WHF3 + SiH3F", "what": "Exchange of F in tungsten tetrafluoride with SiH4, giving the hydride and SiH3–F, in the gas", "about": "Each species is calculated as one uncharged molecule in vacuum, in its lowest form found, whatever its form in a real solid, liquid or vapour. Molecules are chosen to fill series, and some have never been made.", "series": ["Exchange of F in MF4 with SiH4, giving the hydride and SiH3–F, in the gas", "Exchange of X in WX4 with SiH4, giving the hydride and SiH3–X, in the gas", "Exchange of F in WF4 with a co-reactant, in the gas"], "method": {"program": "The DFT code, in Gaussian basis sets, with all electrons and scalar relativity (X2C).", "structures": "Shapes, conformers and spins were searched with the learned potential OrbMol-v2. The lowest few of each spin were then relaxed in PBE0-D3(BJ), which also gave the harmonic vibrations. That used x2c-TZVPPall on C and H, and the energies' basis on other atoms.", "energies": "Single points on those structures, each with a search for lower electronic states, in x2c-TZVPPall (quadruple zeta from K on) with added diffuse functions, and with no counterpoise correction. Open shells are unrestricted, and so is a singlet where that lowers it. Each species has the spin that is lowest in ωB97M-V, which is the main method. ωB97M(2) is a double hybrid. Its second-order term can fail badly for a partly filled d shell, above all in the first row.", "CCSD(T)": "On restricted Hartree–Fock orbitals, in x2c-TZVPPall, plus MP2's change on going to x2c-QZVPPall with added diffuse functions. Hf to Hg instead have cc-pwCVTZ-PP and cc-pwCVQZ-PP, with core potentials. The valence is correlated, with any shells just under it, and the rest is frozen. It isn't extrapolated to a complete basis.", "thermal_terms": "An ideal gas at 1 bar, of rigid rotors with PBE0-D3(BJ)'s unscaled harmonic vibrations. The entropy of modes under about 100 cm⁻¹ is damped by Grimme's formula. Only one conformer counts, so entropies and free energies of floppy molecules are rough. All the methods share these terms, and the spin–orbit shift.", "charges_and_bond_orders": "Intrinsic charges and spin populations come from the DFT code's own form of intrinsic atomic orbitals, and bond orders are Wiberg–Mayer indices in similar orbitals.", "spin_orbit_coupling": "Its shift is that of self-consistent two-component PBE0, in a triple-zeta basis with spin–orbit core potentials on heavy atoms. A light degenerate radical has its first-order lowering instead, and a free F, Cl or Br atom has its hydride's shift plus that lowering (an atom's from the DFT code's built-in PBE atom)."}, "check_against_measurements": "This reaction counts as unchecked, as the check had too few cases like it. On 30 measured exchange enthalpies (nearly all the mean, per ligand, of replacing all of a centre's halides, methyls or hydrides with HF or water), ωB97M-V is off by a mean of 5 kJ/mol (11%), and passes the marks that were set beforehand.", "check_of_the_search": "Of 139 random reactions that were searched again, with 2.5 times the effort and other random starts, 0 of 263 species and 2 of 32 saddles came out over 4 kJ/mol lower. The largest fall in a barrier was 41 kJ/mol (13%). The reaction enthalpies moved by a mean of 0.1 kJ/mol (0.04%). That leaves out 1 whose repeat hadn't ended.", "doubts": ["Some of these results are doubtful; see the notes after them."], "products_less_reactants": {"enthalpy_at_298_K_kJ_per_mol": {"ωB97M-V": -2.0, "PBE0-D3(BJ)": -10.6, "r²SCAN-D4": 5.6, "ωB97M(2)": 12.6, "CCSD(T)": 5.1}, "agreement": "The 5 values disagree on its sign. They span 23 kJ/mol.", "its_parts_kJ_per_mol": {"ωB97M-V electronic energy": -5.6, "spin–orbit shift": 5.5, "PBE0-D3(BJ) zero-point energy": -2.3, "heating to 298 K": 0.3}, "PBE0-D3(BJ)_entropy_at_298_K_J_per_mol_K": 42, "ωB97M-V_Gibbs_energy_at_1_bar_kJ_per_mol": {"298 K": -14, "500 K": -23, "700 K": -31}, "D3(BJ)_dispersion's_part_of_PBE0's_value_kJ_per_mol": 0.2}, "barrier": {"path": "One step, in the reactant's spin, in which one molecule of silane passes a hydrogen to the centre and takes the ligand, through a four-membered ring. No other mechanism was searched, and one may be faster. Oxidative addition followed by reductive elimination, a common path on a centre with d electrons to spare, wasn't searched. No saddle in the product's spin was searched, nor the crossing to it, so the real rate may be higher or lower by powers of ten.", "search": "It's the lowest found in 16 tries with the learned potential OrbMol-v2, refined in PBE0-D3(BJ). It was followed downhill to both sides in PBE0-D3(BJ) too.", "check_against_measurements": "This kind of step is unchecked, as the check had no such case. A check on 9 measured activation energies (of β-hydride elimination from alkyls of B, Al and Ga, and of the decay of SiH4, Si2H6 and GeH4) missed its marks, as only 5 gave a saddle in PBE0. With ωB97M-V added for such saddles, 9 of the same cases give one, and ωB97M-V is off by a mean of 10 kJ/mol (6.3%), and most on Si2H6, whose saddle lies under its products. Its changes between like molecules are 83% off, and too few are clear for a verdict.", "notes": ["The saddle is a singlet, and leads to products of that spin or to their complex. Reaching the triplet product needs a change of spin, and a saddle in that spin may lie lower."], "from_the_separate_reactants_to_the_saddle_without_tunnelling": {"enthalpy_at_298_K_kJ_per_mol": {"ωB97M-V": 53.0, "PBE0-D3(BJ)": 44.1, "r²SCAN-D4": 42.3, "ωB97M(2)": 60.2, "CCSD(T)": 63.8}, "agreement": "The 5 values agree on its sign. They span 22 kJ/mol, or 41% of ωB97M-V's.", "its_parts_kJ_per_mol": {"ωB97M-V electronic energy": 53.9, "spin–orbit shift": -4.2, "PBE0-D3(BJ) zero-point energy": 6.3, "heating to 298 K": -2.9}, "PBE0-D3(BJ)_entropy_at_298_K_J_per_mol_K": -136, "ωB97M-V_Gibbs_energy_at_1_bar_kJ_per_mol": {"298 K": 94, "500 K": 123, "700 K": 152}, "D3(BJ)_dispersion's_part_of_PBE0's_value_kJ_per_mol": -10.0}, "saddle_in_PBE0-D3(BJ)": {"imaginary_wavenumber_cm⁻¹": 128, "breaking": [{"bond": "Si–H", "length_Å": 1.726, "order": 0.39}, {"bond": "W–F", "length_Å": 2.081, "order": 0.39}], "forming": [{"bond": "W–H", "length_Å": 1.759, "order": 0.52}, {"bond": "F–Si", "length_Å": 1.856, "order": 0.31}], "moving_hydrogen's_intrinsic_charge_e": -0.14, "centre's_intrinsic_charge_e": 1.61, "atoms_Å": "W 0.000 0.000 0.000; F -0.108 -1.701 -0.706; F -0.146 1.761 0.532; F 1.765 -0.160 0.501; F -1.649 0.412 -1.201; Si -2.935 -0.045 0.058; H -1.465 -0.340 0.912; H -3.456 1.334 -0.024; H -3.396 -0.516 1.407; H -3.424 -1.089 -0.863"}}, "rates": {"method": "Transition-state theory for this one path, with no tunnelling or recrossing, for a free precursor molecule in 100 Pa of the co-reactant. It's capped where the step or its reverse would outrun the collisions of hard spheres 5 Å across. Oxidative addition followed by reductive elimination, a common path on a centre with d electrons to spare, wasn't searched. No saddle in the product's spin was searched, nor the crossing to it, so the real rate may be higher or lower by powers of ten. It's the forward rate alone, in the high-pressure limit, so a small molecule at a reactor's pressure can be far slower, and a surface far faster. The rates aren't checked against measurements, and an error of 10 kJ/mol changes one 8-fold at 300 °C. The methods share their entropies, whose error can be tenfold too, and isn't in the spread.", "200 °C": {"log10_of_the_rate_per_s": {"ωB97M-V": -3.1, "PBE0-D3(BJ)": -2.1, "r²SCAN-D4": -1.9, "ωB97M(2)": -3.9, "CCSD(T)": -4.3}, "spread_across_methods_in_powers_of_ten": 2.4, "in_ωB97M-V": {"set_by": "the saddle", "ΔH_kJ_per_mol": 54, "log10_of_the_prefactor_of_exp(−ΔH/RT)_per_s": 2.8}}, "300 °C": {"log10_of_the_rate_per_s": {"ωB97M-V": -2.1, "PBE0-D3(BJ)": -1.3, "r²SCAN-D4": -1.1, "ωB97M(2)": -2.7, "CCSD(T)": -3.1}, "spread_across_methods_in_powers_of_ten": 2.0, "in_ωB97M-V": {"set_by": "the saddle", "ΔH_kJ_per_mol": 54, "log10_of_the_prefactor_of_exp(−ΔH/RT)_per_s": 2.9}}, "400 °C": {"log10_of_the_rate_per_s": {"ωB97M-V": -1.3, "PBE0-D3(BJ)": -0.6, "r²SCAN-D4": -0.5, "ωB97M(2)": -1.9, "CCSD(T)": -2.2}, "spread_across_methods_in_powers_of_ten": 1.7, "in_ωB97M-V": {"set_by": "the saddle", "ΔH_kJ_per_mol": 55, "log10_of_the_prefactor_of_exp(−ΔH/RT)_per_s": 2.9}}}, "species": [{"species": "WF4", "name": "tungsten tetrafluoride", "formula": "F4W", "spin": "singlet", "spins_tried": ["singlet", "triplet"], "electronic_energies_of_other_low_spins_over_this_one_kJ_per_mol": {"triplet": {"ωB97M-V": 52.8, "PBE0-D3(BJ)": 37.0, "r²SCAN-D4": 46.2, "ωB97M(2)": 64.7}}, "starts_relaxed": {"by the learned potential": 34, "by DFT, until clearly higher": 10}, "in_PBE0-D3(BJ)": {"bonds_to_the_centre": [{"ligand": "F", "count": 4, "distances_Å": {"W–F": 1.821}, "bond_order": 0.88, "relaxed_force_constant_N_per_m": 532, "ligand's_intrinsic_charge_e": -0.42}], "angles_degrees": {"F–W–F": [92, 159]}, "centre's_charge_e": {"intrinsic": 1.69, "Bader": 2.49}, "dipole_moment_D": 0.0, "highest_filled_level_eV": -7.31, "orbital_gap_eV": 3.95, "zero_point_energy_kJ_per_mol": 23.1, "entropy_at_298_K_J_per_mol_K": 331, "strongest_harmonic_infrared_bands_[cm⁻¹,km/mol]": [[167, 3], [192, 33], [700, 15], [724, 439]], "atoms_Å": "W 0.000 0.000 0.000; F 0.075 -1.737 -0.541; F 0.448 1.759 0.153; F 0.791 -0.401 1.591; F -1.314 0.378 -1.203"}}, {"species": "SiH4", "name": "silane", "formula": "H4Si", "smiles": "[SiH4]", "spin": "singlet"}, {"species": "WHF3", "name": "trifluorohydridotungsten", "formula": "HF3W", "spin": "triplet", "⟨S²⟩_in_ωB97M-V": 2.007, "spins_tried": ["singlet", "triplet"], "electronic_energies_of_other_low_spins_over_this_one_kJ_per_mol": {"broken-symmetry singlet (a mixture of spins, with ⟨S²⟩ = 1.00 in ωB97M-V)": {"ωB97M-V": 36.5, "PBE0-D3(BJ)": 37.5, "r²SCAN-D4": 34.1, "ωB97M(2)": 35.5}}, "starts_relaxed": {"by the learned potential": 34, "by DFT, until clearly higher": 10}, "in_PBE0-D3(BJ)": {"bonds_to_the_centre": [{"ligand": "H", "count": 1, "distances_Å": {"W–H": 1.665}, "bond_order": 0.94, "relaxed_force_constant_N_per_m": 260, "ligand's_intrinsic_charge_e": -0.13}, {"ligand": "F", "count": 3, "distances_Å": {"W–F": 1.855}, "bond_order": 0.83, "relaxed_force_constant_N_per_m": 451, "ligand's_intrinsic_charge_e": -0.48}], "angles_degrees": {"F–W–F": [118], "F–W–H": [98]}, "centre's_charge_e": {"intrinsic": 1.57, "Bader": 2.24}, "centre's_intrinsic_spin_population": 1.89, "dipole_moment_D": 0.77, "highest_filled_level_eV": -6.55, "orbital_gap_eV": 4.62, "zero_point_energy_kJ_per_mol": 30.7, "entropy_at_298_K_J_per_mol_K": 339, "strongest_harmonic_infrared_bands_[cm⁻¹,km/mol]": [[160, 10], [270, 107], [690, 319], [705, 12], [2104, 43]], "atoms_Å": "W 0.000 0.000 0.000; H -0.229 -1.174 -1.158; F -1.770 0.522 0.190; F 0.738 -1.083 1.313; F 1.137 1.098 -0.971"}}, {"species": "SiH3F", "name": "fluorosilane", "formula": "H3FSi", "spin": "singlet", "starts_relaxed": {"by the learned potential": 16, "by DFT, until clearly higher": 3}, "in_PBE0-D3(BJ)": {"bonds_to_the_centre": [{"ligand": "H", "count": 3, "distances_Å": {"Si–H": 1.481}, "bond_order": 0.93, "relaxed_force_constant_N_per_m": 290, "ligand's_intrinsic_charge_e": -0.15}, {"ligand": "F", "count": 1, "distances_Å": {"Si–F": 1.601}, "bond_order": 0.66, "relaxed_force_constant_N_per_m": 518, "ligand's_intrinsic_charge_e": -0.57}], "angles_degrees": {"F–Si–H": [108], "H–Si–H": [111]}, "centre's_charge_e": {"intrinsic": 1.01, "Bader": 2.88}, "dipole_moment_D": 1.3, "highest_filled_level_eV": -9.79, "orbital_gap_eV": 9.32, "zero_point_energy_kJ_per_mol": 71.4, "entropy_at_298_K_J_per_mol_K": 239, "strongest_harmonic_infrared_bands_[cm⁻¹,km/mol]": [[717, 103], [871, 65], [954, 155], [979, 183], [2250, 287]], "atoms_Å": "Si 0.000 0.000 0.000; H 0.004 1.118 -0.970; H -0.949 0.270 1.104; H 1.362 -0.237 0.529; F -0.480 -1.324 -0.762"}}], "notes_on_the_results": {"doubts": ["In ωB97M-V, the saddle is a mixture of spins (⟨S²⟩ is 0.43, against 0.00 for a pure singlet), and its energy isn't corrected for that."]}, "run_times": ["search over shapes, conformers and spins, with the learned potential OrbMol-v2, 4 runs (5 atoms): 10 to 29 s each on 4 vCPUs (AMD EPYC, Intel Xeon).", "PBE0-D3(BJ) relaxations and vibrations, in the DFT code, 4 runs (5 atoms): 10 to 1,660 s each on 4 vCPUs (AMD EPYC).", "single points in four functionals, with PBE0's charges and bond orders, in the DFT code, 6 runs (5 atoms): 12 to 210 s each on 4 vCPUs (AMD EPYC).", "PBE0 single points without and with spin–orbit coupling, in the DFT code, 5 runs (5 to 10 atoms): 2 to 98 s each on 4 vCPUs (AMD EPYC).", "CCSD(T) in a triple-zeta basis, and MP2 in a quadruple-zeta one, in the DFT code, 2 runs (5 atoms): 43 to 132 s each on 8 vCPUs (AMD EPYC).", "CCSD(T) in a triple-zeta basis, and MP2 in a quadruple-zeta one, in the DFT code, 2 runs (5 atoms): 4 to 5 s each on 4 vCPUs (AMD EPYC).", "search for the saddle point, with the learned potential OrbMol-v2 (10 atoms): 128 s on 4 vCPUs (AMD EPYC).", "PBE0-D3(BJ) saddle search and vibrations, in the DFT code (10 atoms): 1,018 s on 8 vCPUs (AMD EPYC).", "single points in four functionals, with PBE0's charges and bond orders, in the DFT code (10 atoms): 178 s on 8 vCPUs (AMD EPYC).", "CCSD(T) in a triple-zeta basis, and MP2 in a quadruple-zeta one, in the DFT code (10 atoms): 88 s on 16 vCPUs (AMD EPYC)."]}